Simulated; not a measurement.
{"material": "amorphous Ge₂₉Ga₂₆Si₁₄Te₃₁", "family": "selector and phase-change alloys", "design": {"base": "Ge", "second": "Te", "second_percent": 31, "third": "Si", "third_percent": 14, "fourth": "Ga", "fourth_percent": 26}, "nominal_atomic_percent": {"Ga": 26.0, "Ge": 29.0, "Si": 14.0, "Te": 31.0}, "method": "One cell of this glass, which learned potentials quenched from the melt and DFT then relaxed. One cell's values scatter about the glass's. The melts were cooled under a load, which was chosen to bring six trial glasses near their measured densities. So fast a quench leaves more disorder than a real glass has, and the composition may really crystallise or unmix. VASP then calculated the cells in r²SCAN+rVV10 at one k-point, without spin. A cell counts as relaxed if no force is over 0.15 eV/Å. A learned potential proposes how the ions follow a strain or a field, and directions in which it slides are pinned. That can leave one cell's modulus a fifth too high. The moduli are Voigt's averages, an upper bound. Neighbours are counted within 0.4 Å of the sum of their covalent radii but not across four-membered rings, and their means are over the atoms. The mean bond length averages each kind of bond's median. The formation energy is from the elements' crystals and molecules, whose runs had their own cutoff and k-meshes, with no correction. The electrons' responses are plain r²SCAN's. The spectrum is of independent electrons on a finer mesh, with the empty bands raised by HSE06's shift. Tauc's line is fitted where α is 100,000 to 400,000 per cm. The index is at 1550 nm, from that spectrum alone. The index leaves out the defects' absorption, below the Tauc gap or under 0.25 eV in r²SCAN. A nearly gapless cell's index can be a fifth from the others'.", "check_against_measurements": {"summary": "Against measurements on chalcogenide films and glasses, this method's mean error, and its root-mean-square error in a change, were: density 3% low and 4% (32 cases, and 1 with no value); Young's modulus 14% low and 20% (32 cases); index 7% high and 11% (18 cases); dielectric constant κ 4% high and 24% (8 cases, and 2 with no value); Tauc gap 22% low and 29% (27 cases). Over amorphous materials of all sorts, they were 1% high and 2% for 50 bond lengths, and 1% high and 13% for 53 coordination numbers. Between like materials the Tauc gap did no better than predicting no change. There were too few cases to judge dielectric constant κ. No formation energy or thermal conductivity was compared.", "properties": {"density": {"bar": "met", "least_change_taken_as_resolved": "10%"}, "Young's modulus": {"bar": "missed, with an error in a change of 20%, against a bar of 13% and 44% for predicting no change", "least_change_taken_as_resolved": "22%"}, "refractive index": {"bar": "missed, with an error in a change of 11%, against a bar of 3.5% and 22% for predicting no change", "least_change_taken_as_resolved": "13%"}, "mean bond length": {"bar": "missed, with an error in a change of 2.7% among films, against a bar of 2% and 22% for predicting no change", "least_change_taken_as_resolved": "4%"}, "mean coordination number": {"bar": "missed, with an error in a change of 13% (15% among films), against a bar of 10% and 69% for predicting no change", "least_change_taken_as_resolved": "17%"}}, "failed": {"Tauc gap, between like materials": "an error in a change of 29%, against a bar of 9% and 24% for predicting no change"}}, "atoms_in_the_cell": {"Ga": 26, "Ge": 29, "Si": 14, "Te": 31}, "density_g_per_cm3": 5.032, "youngs_modulus_gpa": 53.009, "mean_coordination": 3.62, "mean_bond_length_angstrom": 2.566, "formation_energy_ev_per_atom": -0.016, "static_dielectric_constant": 18.769, "refractive_index": 4.278, "tauc_gap_ev": 0.689, "bulk_modulus_gpa": 34.911, "shear_modulus_gpa": 21.256, "electronic_dielectric_constant": 14.443, "hse06_gap_between_levels_at_gamma_ev": 0.792, "failures": [], "structure_from_the_learned_potential": {"cubic_cell_side_angstrom": 13.942, "positions_angstrom": {"Ga": [[1.442, 1.086, 2.461], [11.733, 2.25, 1.512], [13.012, 10.272, 5.85], [2.628, 13.224, 9.39], [0.878, 0.416, 5.941], [6.337, 0.372, 9.837], [8.573, 0.775, 5.587], [7.901, 9.798, 5.111], [5.381, 2.528, 1.462], [9.012, 11.249, 10.289], [11.196, 5.494, 8.029], [0.331, 7.27, 3.838], [8.19, 13.846, 3.379], [5.927, 10.165, 12.406], [0.686, 6.836, 13.899], [4.619, 5.939, 0.024], [9.746, 9.679, 0.235], [3.733, 9.52, 6.776], [3.884, 3.181, 8.667], [1.39, 9.448, 9.876], [7.805, 3.262, 1.528], [3.051, 9.84, 0.034], [8.663, 2.834, 11.243], [11.63, 13.451, 12.385], [12.103, 7.459, 11.177], [11.376, 12.814, 0.917]], "Ge": [[4.949, 4.148, 12.148], [7.221, 5.76, 8.388], [10.427, 7.652, 7.114], [3.242, 6.496, 9.652], [5.894, 8.122, 0.011], [13.255, 8.789, 0.336], [11.413, 4.507, 0.539], [4.617, 1.05, 4.54], [11.381, 6.195, 2.408], [8.415, 4.308, 3.749], [9.722, 8.286, 4.886], [7.665, 11.18, 7.057], [6.368, 4.05, 5.075], [4.076, 6.256, 2.448], [6.418, 1.803, 6.147], [11.543, 9.252, 12.662], [7.541, 9.771, 9.085], [11.303, 11.066, 9.337], [10.137, 0.89, 10.925], [2.011, 13.119, 11.766], [11.84, 2.262, 3.983], [9.834, 2.865, 5.315], [13.353, 0.414, 1.192], [11.457, 9.725, 3.925], [3.618, 8.884, 9.121], [12.987, 12.74, 6.142], [0.77, 11.017, 11.736], [4.892, 12.394, 9.391], [12.317, 11.261, 11.522]], "Si": [[12.589, 8.25, 2.488], [10.377, 10.928, 2.157], [6.079, 2.269, 8.431], [13.495, 7.96, 9.3], [9.221, 6.563, 3.312], [8.035, 3.546, 8.919], [8.564, 13.522, 9.688], [12.09, 9.237, 7.894], [8.618, 7.682, 8.638], [9.0, 13.214, 7.395], [11.291, 12.99, 7.842], [5.399, 10.121, 10.051], [5.751, 5.847, 6.52], [10.062, 3.394, 7.655]], "Te": [[5.626, 8.135, 5.33], [0.906, 11.609, 8.366], [7.926, 11.239, 2.823], [1.866, 1.467, 8.168], [12.428, 5.594, 4.784], [6.343, 1.826, 12.243], [5.142, 12.0, 6.747], [1.508, 5.604, 2.144], [0.481, 2.639, 4.529], [11.626, 13.571, 4.01], [2.814, 7.546, 12.519], [3.343, 5.352, 7.127], [2.612, 13.278, 4.226], [5.818, 6.189, 10.565], [8.3, 7.606, 1.06], [4.148, 12.149, 13.268], [2.75, 3.402, 11.031], [0.74, 10.919, 0.56], [4.433, 9.008, 2.071], [4.162, 3.603, 3.734], [9.289, 1.009, 1.155], [0.035, 0.896, 12.581], [13.799, 5.604, 8.395], [1.537, 9.318, 5.065], [13.062, 5.185, 12.479], [9.892, 6.312, 10.419], [8.223, 11.438, 12.867], [11.649, 1.557, 8.793], [2.931, 2.16, 0.527], [8.954, 4.518, 13.356], [5.686, 0.029, 2.386]]}}, "structure_relaxed_by_dft": {"cubic_cell_side_angstrom": 13.973, "positions_angstrom": {"Ga": [[1.426, 1.174, 2.427], [11.757, 2.192, 1.559], [13.128, 10.271, 5.846], [2.632, 13.189, 9.481], [0.929, 0.368, 5.929], [6.376, 0.408, 9.858], [8.616, 0.733, 5.548], [7.97, 9.848, 5.118], [5.404, 2.532, 1.518], [9.022, 11.299, 10.31], [11.138, 5.499, 8.106], [0.347, 7.259, 3.796], [8.21, 13.843, 3.374], [5.896, 10.23, 12.43], [0.647, 6.877, 13.914], [4.636, 5.984, 0.008], [9.786, 9.686, 0.272], [3.778, 9.556, 6.606], [3.874, 3.17, 8.6], [1.311, 9.131, 10.37], [7.837, 3.29, 1.552], [3.007, 9.91, 0.061], [8.714, 2.899, 11.284], [11.644, 13.478, 12.384], [12.052, 7.437, 11.245], [11.317, 12.865, 0.816]], "Ge": [[4.984, 4.262, 12.108], [7.241, 5.797, 8.387], [10.484, 7.702, 7.176], [3.026, 6.409, 9.606], [5.898, 8.184, 0.008], [13.217, 8.812, 0.336], [11.438, 4.463, 0.571], [4.637, 1.017, 4.573], [11.421, 6.157, 2.456], [8.442, 4.321, 3.774], [9.791, 8.311, 4.926], [7.761, 11.227, 7.082], [6.381, 4.06, 5.091], [4.069, 6.239, 2.454], [6.465, 1.788, 6.141], [11.516, 9.272, 12.658], [7.516, 9.821, 9.11], [11.354, 11.072, 9.299], [10.196, 0.95, 10.924], [1.977, 13.138, 11.831], [11.902, 2.253, 4.044], [9.848, 2.856, 5.306], [13.39, 0.336, 1.22], [11.537, 9.761, 3.951], [3.451, 9.119, 9.001], [13.082, 12.738, 6.203], [0.744, 11.041, 11.843], [4.927, 12.483, 9.419], [12.322, 11.292, 11.504]], "Si": [[12.593, 8.234, 2.498], [10.429, 10.981, 2.18], [6.084, 2.266, 8.418], [13.479, 7.854, 9.382], [9.258, 6.565, 3.37], [8.033, 3.553, 8.935], [8.622, 13.594, 9.69], [12.219, 9.237, 7.899], [8.617, 7.753, 8.649], [9.088, 13.272, 7.403], [11.387, 13.059, 7.87], [5.341, 10.202, 10.057], [5.754, 5.87, 6.518], [10.041, 3.386, 7.656]], "Te": [[5.717, 8.151, 5.284], [1.37, 11.14, 8.39], [7.951, 11.245, 2.801], [1.87, 1.378, 8.19], [12.477, 5.636, 4.866], [6.333, 1.878, 12.202], [5.247, 12.102, 6.767], [1.507, 5.581, 2.086], [0.498, 2.659, 4.646], [11.776, 13.571, 4.089], [2.778, 7.606, 12.528], [3.307, 5.389, 7.025], [2.603, 13.323, 4.123], [5.724, 6.352, 10.483], [8.262, 7.661, 1.19], [4.111, 12.226, 13.344], [2.726, 3.657, 10.956], [0.677, 10.961, 0.616], [4.377, 9.043, 2.077], [4.135, 3.566, 3.794], [9.29, 1.027, 1.163], [0.014, 0.901, 12.617], [13.772, 5.488, 8.498], [1.599, 9.41, 4.871], [13.068, 5.184, 12.513], [9.783, 6.393, 10.487], [8.234, 11.463, 12.921], [11.717, 1.613, 8.775], [3.031, 2.087, 0.452], [8.974, 4.58, 13.432], [5.726, 0.007, 2.404]]}}, "run_times": ["melt and quench on a learned NEP in LAMMPS, and an anneal on PET-MAD-S 1.6, 6 runs (100 atoms): 789 to 1,217 s each on 4 vCPUs (AMD EPYC, Intel Xeon).", "r²SCAN+rVV10 relaxation in VASP, 6 runs (100 atoms): 441 to 1,287 s each on 16 vCPUs (AMD EPYC).", "r²SCAN response to a field in VASP, 2 runs (100 atoms): 964 to 2,078 s each on 16 vCPUs (AMD EPYC, Intel Xeon).", "r²SCAN+rVV10 force constants in VASP, 2 runs (100 atoms): 639 to 857 s each on 16 vCPUs (AMD EPYC, Intel Xeon).", "r²SCAN+rVV10 elastic constants in VASP, 6 runs (100 atoms): 699 to 1,051 s each on 16 vCPUs (AMD EPYC, Intel Xeon).", "HSE06 levels in VASP, 4 runs (100 atoms): 96 to 183 s each on 16 vCPUs (AMD EPYC, Intel Xeon).", "r²SCAN optical spectrum in VASP, 4 runs (100 atoms): 288 to 494 s each on 16 vCPUs (AMD EPYC, Intel Xeon).", "r²SCAN response to a field in VASP, with no result, 2 runs: 58 to 119 s each on 16 vCPUs (AMD EPYC)."]}